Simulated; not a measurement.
{"formula": "Fe2AlGe", "space_group": "Pm-3m", "property": "plasma frequency and Fermi velocity", "method": {"name": "r²SCAN", "program": "The DFT code and BoltzTraP2 26.3.1", "known_error": "In our tests on 28 metals, its plasma frequencies missed the measured ones by 13% in the median and were mostly too high, most of all in the magnets Fe and FeSn, at 1.7 and 2.6 times the measured."}, "notes": ["BoltzTraP2 interpolated the bands from 125 irreducible k-points. The sums over the Fermi surface are at 300 K, without spin–orbit coupling. The plasma frequency is Drude's, unscreened. All electrons are taken to have one mean free path λ, which isn't calculated. Correlations that make electrons heavier are left out.", "These are the figures of the magnetic order that is given, and can change much with that order.", "The remaining notes are on the crystal's structure and ground state.", "r²SCAN puts the magnetic metals Cr, Fe and Co too low in energy beside many of their compounds, so one that has been made can seem unstable, most of all where that element is among its competing phases.", "r²SCAN can give a metal moments that are too large, or that the real one lacks, and can choose the wrong order."], "caution": "The crystal's structure or ground state is in some doubt; see the notes after the results.", "structure": {"cell": {"a": 5.768}, "sites": [["Fe", "8g", 0.256, 0.256, 0.256], ["Al", "1a", 0, 0, 0], ["Al", "3d", 0.5, 0, 0], ["Ge", "1b", 0.5, 0.5, 0.5], ["Ge", "3c", 0, 0.5, 0.5]], "relaxed_in": "r²SCAN", "starting_structure": "a calculated one from the Open Quantum Materials Database"}, "values": {"plasma_frequency_eV": 3.04, "rms_fermi_velocity_1e5_m_per_s": 3.37, "resistivity_times_mean_free_path_1e-16_ohm_m2": 19.5, "spin_polarisation_of_current_percent": -55}, "ground_state": {"method": "r²SCAN", "program": "dft", "energy_above_hull_meV_per_atom": 195, "magnetic_order": "ferrimagnetic", "kind_of_order_is_decided_in_this_method": false}, "notes_on_the_results": {"notes": ["The mean plasma frequency is 1.45 eV for the majority spin and 2.68 eV for the minority spin, which add in squares. In these sums the two spins have 0.07 and 0.31 states per eV and atom, with root-mean-square velocities of 3.79 and 3.27 × 10⁵ m/s. With one relaxation time, the current's spin polarisation is 55%, in favour of the minority spin.", "The remaining notes are on the crystal's structure and ground state.", "The magnetic order is undecided, since the lowest states are too close to rank with confidence.", "In its magnetic order, a distortion strains the crystal by up to 0.2% and shifts atoms by up to 0.08 Å, which is averaged out in the structure that is given."]}, "run_times": {"this_property": ["r²SCAN single point with band energies, 3 runs (16 atoms, 500 k-points, spin-polarised): from 44 s (bands at 58 k-points) to 1.9 min (bands at 320 k-points) on 16 vCPUs (AMD EPYC), summing to 3.5 min.", "BoltzTraP2, band interpolation and Boltzmann transport, 2 runs (16 atoms, 14 bands): 5 s (125 irreducible k-points) and 6 s (58 irreducible k-points) on 4 vCPUs (AMD EPYC).", "Together these used 58 vCPU-minutes."]}}